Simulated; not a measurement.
{"formula": "BaIn3Bi4", "space_group": "C2/m", "property": "plasma frequency and Fermi velocity", "method": {"name": "r²SCAN+rVV10", "program": "The DFT code and BoltzTraP2 26.3.1", "known_error": "In our tests on 28 metals, its plasma frequencies missed the measured ones by 13% in the median and were mostly too high, most of all in the magnets Fe and FeSn, at 1.7 and 2.6 times the measured."}, "notes": ["BoltzTraP2 interpolated the bands from 1682 irreducible k-points. The sums over the Fermi surface are at 300 K, without spin–orbit coupling. The plasma frequency is Drude's, unscreened. All electrons are taken to have one mean free path λ, which isn't calculated. Correlations that make electrons heavier are left out."], "caution": "The crystal's structure or ground state is in some doubt; see the notes after the results.", "structure": {"cell": {"a": 14.594, "b": 5.407, "c": 6.757, "beta": 102.03}, "sites": [["Ba", "2a", 0, 0, 0], ["In", "2d", 0, 0.5, 0.5], ["In", "4i", 0.3375, 0, 0.693], ["Bi", "4i", 0.1312, 0, 0.5423], ["Bi", "4i", 0.3087, 0, 0.1181]], "relaxed_in": "r²SCAN+rVV10", "starting_structure": "a calculated one from the Alexandria database"}, "values": {"plasma_frequency_eV": 4.12, "rms_fermi_velocity_1e5_m_per_s": 7.08, "resistivity_times_mean_free_path_1e-16_ohm_m2": 21.9, "lowest_plasma_frequency_eV": 3.27, "highest_plasma_frequency_eV": 4.85, "resistivity_times_mean_free_path_along_best_axis_1e-16_ohm_m2": 16.7, "resistivity_times_mean_free_path_along_worst_axis_1e-16_ohm_m2": 32.1}, "ground_state": {"method": "r²SCAN+rVV10", "program": "dft", "energy_above_hull_meV_per_atom": 112, "magnetic_order": "none"}, "notes_on_the_results": {"notes": ["The plasma frequency is 4.85 eV along b, 4.08 at 17° from the normal to the bc plane and 3.27 at 17° from c, with a root mean square of 4.12. On their own k-mesh, these sums have 0.42 states per eV and atom at the Fermi level.", "The resistivity times λ is 16.7 × 10⁻¹⁶ Ω m² along b, 21.6 at 15° from the normal to the bc plane and 32.1 at 15° from c, with a harmonic mean of 21.9.", "The remaining notes are on the crystal's structure and ground state.", "The crystal's relaxation moved far from the starting structure."]}, "run_times": {"this_property": ["r²SCAN+rVV10 single point with band energies, 7 runs (8 atoms, 192 k-points): from 12 s (bands at 102 k-points) to 44 s (bands at 1,682 k-points) on 16 vCPUs, summing to 2.8 min.", "BoltzTraP2, band interpolation and Boltzmann transport, 4 runs (8 atoms, 5 bands): from 5 s (102 irreducible k-points) to 23 s (1,682 irreducible k-points) on 4 vCPUs (AMD EPYC), summing to 43 s.", "Together these used 47 vCPU-minutes."]}}